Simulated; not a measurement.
{"fragment": "CHC(O)O", "formula": "C2HO2", "face": "Ir(111)", "about": "Part of a network of reactions for the thermal atomic layer deposition of Ir on itself. The slab was cut from the crystal at rev-vdW-DF2's lattice (a = 3.859 Å), and is 11.1 Å thick, with its lowest 67% of atoms held. In rev-vdW-DF2's tests of this slab with Cl, CO and an adatom, a finer k-mesh than the energies' moved an energy of adsorption by up to 0.02 eV (1.0%), a wider cell (where the site was the same) by 0.05 eV (2.3%), and more held layers by 0.06 eV (2.9%), where the percentages are of those energies' mean size.", "method": "Plane-wave PAW DFT. rev-vdW-DF2 made the structures and vibrations, from starts that learned potentials proposed, and r²SCAN+rVV10, optB88-vdW and RPBE are single points on those structures. optB88-vdW is close kin to rev-vdW-DF2, so their agreement shows little, and RPBE has no dispersion, so it binds large fragments too weakly. A star marks what is adsorbed. Each fragment is alone in its cell on a clean face, where a film that grows is crowded and rough. Energies are electronic, with no zero-point energy unless they say so. The slab is Ir96, with its lowest 64 atoms held, in a cell of 1.03 nm² by 27.5 Å, with a dipole correction. Its k-mesh is 2×2 shifted for structures and 3×3 shifted for energies, which are extrapolated from a Gaussian smearing of 0.2 eV. Each energy had a search for lower electronic states. rev-vdW-DF2's also tested for a magnet, and the other methods have spin only where it found one. Free molecules and solids were relaxed in rev-vdW-DF2 too, in cells and meshes of their own, and each method has one cutoff for them and the slab. Atoms count as bonded within 1.22 times the sum of their covalent radii plus 0.1 Å, and hollows of different stacking aren't told apart. Wavenumbers are with the slab held still, so by the reduced mass the stretch of a bond to one of its atoms is too low, by up to about half where that atom is much the lighter.", "search": "The learned potential PET-MAD relaxed 56 starts, which were made by docking it at random sites. It then tried 32 changes to the lowest. Another learned potential relaxed 96 more starts. DFT relaxed 2 of the proposed structures.", "known_errors": ["Against 9 binding energies of H, O and small molecules on Ru, Rh and Ir, derived from measurements, the mean absolute error was 0.33 eV (29% of the mean size) in rev-vdW-DF2, 0.49 (43%) in r²SCAN+rVV10, 0.33 (29%) in optB88-vdW and 0.29 (25%) in RPBE. In rev-vdW-DF2, all of them were too strong. RPBE's error is mostly that of NH₃ and two alkanes, which it binds too weakly or not at all. In rev-vdW-DF2, 7 differences between them of over 0.2 eV (0.61 on average) were 25% off, and 100% had the right sign. So rev-vdW-DF2 missed our pass mark (0.2 eV and 25%, with differences under 50% off and 85% right in sign). Trends between faces are barely tested. No measured case had a halogen, a precursor or a large ligand, or was on Mo or a compound.", "A random 75 early fragments were searched again, about three times as hard and from another seed. In rev-vdW-DF2 that found a state over 0.1 eV lower (3% of a mean formation energy) in 6 of them, by at most 0.8 eV. The larger ones among them had had about 50 to 65 starts on PET-MAD, where later ones have 112."], "formation_energy_eV": {"reaction": "2 CH4(g) + 2 H2O(g) → CHC(O)O* + 5.5 H2(g)", "rev-vdW-DF2": 2.91, "r²SCAN+rVV10": 3.16, "optB88-vdW": 2.83, "RPBE": 3.99, "range": "1.16 eV, 36% of their mean size (0.33 eV without RPBE)", "signs": "agree"}, "in_rev-vdW-DF2": {"bonded": "C to 2 Ir; O to 1 Ir", "bonds_to_the_slab_Å": {"C1–Ir(s)": [2.08, 2.09], "O4–Ir(s)": [2.0]}, "own_bonds_Å": {"C1–H2": 1.1, "C1–C3": 1.51, "C3–O4": 1.34, "C3–O5": 1.22}, "bader_charge_e": -0.68, "bader_charges_e": {"C1": -0.27, "H2": 0.07, "C3": 1.56, "O4": -0.98, "O5": -1.05}, "work_function_eV": {"clean": 5.75, "with_it": 6.51}, "d_band_centre_of_the_bonded_atoms_when_clean_eV": -2.13, "largest_move_of_a_slab_atom_Å": 0.11, "wavenumbers_cm-1": "61 131 156 330 337 345 635 676 690 821 863 1072 1173 1652 2945", "structure_Å": "C1 0.00 0.00 1.68; H2 0.00 -0.93 2.28; C3 0.00 1.19 2.61; O4 0.00 2.40 2.06; O5 0.00 1.04 3.82; Ir(s) -1.37 0.08 0.10; Ir(s) 1.36 0.07 0.10; Ir(s) -0.01 2.51 0.05"}, "run_times": ["a search for a fragment's poses with the learned potential PET-MAD (101 atoms): 269 s on 16 vCPUs (AMD EPYC).", "relaxations with a learned potential, and not DFT (101 atoms): 13 s on one shared H100.", "rev-vdW-DF2 relaxation of a slab, 3 runs (96 to 101 atoms): 58 to 163 s each on 16 vCPUs (AMD EPYC).", "rev-vdW-DF2 single point on a slab, with a search for lower electronic states, 3 runs (96 to 101 atoms): 30 to 457 s each on 16 vCPUs (AMD EPYC).", "r²SCAN+rVV10 single point on a slab, with a search for lower electronic states, 2 runs (96 to 101 atoms): 206 to 217 s each on 16 vCPUs (AMD EPYC).", "optB88-vdW single point on a slab, with a search for lower electronic states, 2 runs (96 to 101 atoms): 52 to 72 s each on 16 vCPUs (AMD EPYC).", "RPBE single point on a slab, with a search for lower electronic states, 2 runs (96 to 101 atoms): 39 to 56 s each on 16 vCPUs (AMD EPYC).", "rev-vdW-DF2 force constants of an adsorbate by finite differences in the DFT code (101 atoms): 841 s on 16 vCPUs (AMD EPYC)."]}